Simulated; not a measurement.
{"material": "amorphous Be₀.₇Si₀.₃O₁.₃ on GaN", "family": "amorphous insulators on GaN and silicon carbide", "design": {"channel": "GaN", "host": "Be", "guest": "Si", "share": 0.3, "nitrogen": 0}, "what": "one periodic stack of amorphous Be₀.₇Si₀.₃O₁.₃ and GaN(0001), with two interfaces", "formula": "Be42Ga120H18N120O87Si18", "method": "Quenched from the melt with the learned potential PET-MAD, and partly relaxed in r²SCAN with the channel's inner planes held. The barriers use this stack's line-up, HSE06 edges for the channel, and dielectric-dependent PBE0 edges for the vibrating glass. The channel is two mirrored halves, whose backs are capped with hydrogen and face each other across a gap.", "check_against_measurements": {"summary": "Barriers for holes were compared with 18 photoemission values from three groups, mostly of simple oxides on GaN. A change of insulator within one group's values was 0.63 eV off, against 1.03 eV for predicting no change, but among the metal oxides alone it was hardly better than predicting no change. Barriers for electrons failed the same check (1.6 eV off, no better than no change), and oxynitrides, the interface's own dipole and the other properties are unchecked.", "properties": {"barrier for holes": {"bar": "missed, with an error in a change of 0.63 eV, where 0.5 was allowed and predicting no change gives 1.03", "least_change_taken_as_resolved": "0.65 eV"}}, "failed": {"barrier for electrons": "an error in a change of 1.63 eV, against a bar of 0.50 and 1.60 for predicting no change"}}, "known_limit": "Against 12 measured cases on GaN and SiC, ten of this method's conduction edges were within about 0.8 eV, as often high as low. MgO's was about 3 eV too low, and that of an oxide of Al and Ti 1.5 eV too high. So a change in the barrier for electrons between insulators was no better than predicting none.", "caveats": ["By our own rule, a cell is partly crystallised if its cations' strongest Bragg peak is over half a perfect crystal's. Glassy ones have 0.15 to 0.4 of it, and some lie between.", "The hybrid's gaps of these glasses can miss those of real films by about 2 eV either way. Silica's is 9.9 eV against a measured 8.9 (Afanas'ev and Stesmans, 2000), and MgO's barriers on GaN are 2.3 eV for holes and 0.1 for electrons, against a measured 1.2 and 2.8 (Supardan and colleagues, 2019)."], "quench_ps": 14.4, "partly_crystallised": false, "strongest_bragg_peak_of_the_cations": 0.182, "barriers_ev": {"electrons": 3.8, "holes": 1.602}, "r2scan_gap_at_one_k_point_ev": 2.249, "largest_force_left_ev_angstrom": 0.077, "structure_from_learned_potential": {"lattice_angstrom": [[9.567, 5.524, 0.0], [-9.567, 5.524, 0.0], [0.0, 0.0, 45.349]], "sites_fractional": [["Ga", 0.9978, 0.4938, 0.6202], ["Ga", 0.1683, 0.8331, 0.6207], ["Ga", 0.9976, 0.0014, 0.6181], ["Ga", 0.167, 0.3307, 0.6174], ["Ga", 0.3289, 0.6664, 0.6209], ["Ga", 0.3399, 0.1631, 0.6143], ["Ga", 0.504, 0.5049, 0.6158], ["Ga", 0.6605, 0.8377, 0.6204], ["Ga", 0.4846, 0.0028, 0.6155], ["Ga", 0.67, 0.3197, 0.6191], ["Ga", 0.8395, 0.6599, 0.6204], ["Ga", 0.8242, 0.1739, 0.618], ["N", 0.163, 0.6626, 0.6057], ["N", 0.3195, 0.9919, 0.6003], ["N", 0.1716, 0.167, 0.604], ["N", 0.3354, 0.5016, 0.6054], ["N", 0.4906, 0.8334, 0.6054], ["N", 0.5072, 0.3401, 0.6053], ["N", 0.6728, 0.6717, 0.6072], ["N", 0.8275, 0.0031, 0.6059], ["N", 0.6542, 0.1539, 0.6008], ["N", 0.832, 0.4936, 0.6041], ["N", 0.9992, 0.8327, 0.6064], ["N", 0.0014, 0.3313, 0.6044], ["Ga", 0.1662, 0.6664, 0.5624], ["Ga", 0.3316, 0.998, 0.5591], ["Ga", 0.1669, 0.1665, 0.5609], ["Ga", 0.333, 0.5007, 0.5613], ["Ga", 0.4983, 0.8333, 0.5619], ["Ga", 0.5022, 0.3345, 0.5611], ["Ga", 0.6694, 0.6686, 0.5621], ["Ga", 0.8319, 0.0006, 0.5621], ["Ga", 0.6654, 0.1654, 0.5596], ["Ga", 0.8337, 0.4992, 0.5617], ["Ga", 0.0009, 0.8331, 0.5625], ["Ga", 0.9998, 0.3338, 0.5614], ["N", 0.0, 0.5, 0.5473], ["N", 0.1667, 0.8333, 0.5473], ["N", 0.0, 0.0, 0.5473], ["N", 0.1667, 0.3333, 0.5473], ["N", 0.3333, 0.6667, 0.5473], ["N", 0.3333, 0.1667, 0.5473], ["N", 0.5, 0.5, 0.5473], ["N", 0.6667, 0.8333, 0.5473], ["N", 0.5, 0.0, 0.5473], ["N", 0.6667, 0.3333, 0.5473], ["N", 0.8333, 0.6667, 0.5473], ["N", 0.8333, 0.1667, 0.5473], ["Ga", 0.0, 0.5, 0.5042], ["Ga", 0.1667, 0.8333, 0.5042], ["Ga", 0.0, 0.0, 0.5042], ["Ga", 0.1667, 0.3333, 0.5042], ["Ga", 0.3333, 0.6667, 0.5042], ["Ga", 0.3333, 0.1667, 0.5042], ["Ga", 0.5, 0.5, 0.5042], ["Ga", 0.6667, 0.8333, 0.5042], ["Ga", 0.5, 0.0, 0.5042], ["Ga", 0.6667, 0.3333, 0.5042], ["Ga", 0.8333, 0.6667, 0.5042], ["Ga", 0.8333, 0.1667, 0.5042], ["N", 0.1667, 0.6667, 0.4901], ["N", 0.3333, 1.0, 0.4901], ["N", 0.1667, 0.1667, 0.4901], ["N", 0.3333, 0.5, 0.4901], ["N", 0.5, 0.8333, 0.4901], ["N", 0.5, 0.3333, 0.4901], ["N", 0.6667, 0.6667, 0.4901], ["N", 0.8333, 1.0, 0.4901], ["N", 0.6667, 0.1667, 0.4901], ["N", 0.8333, 0.5, 0.4901], ["N", 0.0, 0.8333, 0.4901], ["N", 1.0, 0.3333, 0.4901], ["Ga", 0.1667, 0.6667, 0.4469], ["Ga", 0.3333, 1.0, 0.4469], ["Ga", 0.1667, 0.1667, 0.4469], ["Ga", 0.3333, 0.5, 0.4469], ["Ga", 0.5, 0.8333, 0.4469], ["Ga", 0.5, 0.3333, 0.4469], ["Ga", 0.6667, 0.6667, 0.4469], ["Ga", 0.8333, 1.0, 0.4469], ["Ga", 0.6667, 0.1667, 0.4469], ["Ga", 0.8333, 0.5, 0.4469], ["Ga", 0.0, 0.8333, 0.4469], ["Ga", 1.0, 0.3333, 0.4469], ["N", 0.0, 0.5, 0.4328], ["N", 0.1667, 0.8333, 0.4328], ["N", 0.0, 0.0, 0.4328], ["N", 0.1667, 0.3333, 0.4328], ["N", 0.3333, 0.6667, 0.4328], ["N", 0.3333, 0.1667, 0.4328], ["N", 0.5, 0.5, 0.4328], ["N", 0.6667, 0.8333, 0.4328], ["N", 0.5, 0.0, 0.4328], ["N", 0.6667, 0.3333, 0.4328], ["N", 0.8333, 0.6667, 0.4328], ["N", 0.8333, 0.1667, 0.4328], ["Ga", 0.0, 0.5, 0.3896], ["Ga", 0.1667, 0.8333, 0.3896], ["Ga", 0.0, 0.0, 0.3896], ["Ga", 0.1667, 0.3333, 0.3896], ["Ga", 0.3333, 0.6667, 0.3896], ["Ga", 0.3333, 0.1667, 0.3896], ["Ga", 0.5, 0.5, 0.3896], ["Ga", 0.6667, 0.8333, 0.3896], ["Ga", 0.5, 0.0, 0.3896], ["Ga", 0.6667, 0.3333, 0.3896], ["Ga", 0.8333, 0.6667, 0.3896], ["Ga", 0.8333, 0.1667, 0.3896], ["N", 0.1667, 0.6667, 0.3755], ["N", 0.3333, 1.0, 0.3755], ["N", 0.1667, 0.1667, 0.3755], ["N", 0.3333, 0.5, 0.3755], ["N", 0.5, 0.8333, 0.3755], ["N", 0.5, 0.3333, 0.3755], ["N", 0.6667, 0.6667, 0.3755], ["N", 0.8333, 1.0, 0.3755], ["N", 0.6667, 0.1667, 0.3755], ["N", 0.8333, 0.5, 0.3755], ["N", 0.0, 0.8333, 0.3755], ["N", 1.0, 0.3333, 0.3755], ["H", 0.3333, 1.0, 0.353], ["H", 0.1667, 0.1667, 0.353], ["H", 0.3333, 0.5, 0.353], ["H", 0.5, 0.8333, 0.353], ["H", 0.6667, 0.6667, 0.353], ["H", 0.6667, 0.1667, 0.353], ["H", 0.8333, 0.5, 0.353], ["H", 0.0, 0.8333, 0.353], ["H", 1.0, 0.3333, 0.353], ["Ga", 0.0122, 0.5107, 0.9989], ["Ga", 0.1756, 0.8341, 0.0011], ["Ga", 0.0005, 0.0006, 0.0076], ["Ga", 0.17, 0.3343, 0.9988], ["Ga", 0.3364, 0.668, 0.0009], ["Ga", 0.3327, 0.1621, 0.0041], ["Ga", 0.5035, 0.5037, 0.9976], ["Ga", 0.6674, 0.8333, 0.9998], ["Ga", 0.5044, 0.0061, 0.0011], ["Ga", 0.6645, 0.3394, 0.999], ["Ga", 0.8337, 0.6653, 0.0008], ["Ga", 0.8357, 0.1734, 0.9967], ["N", 0.1741, 0.6715, 0.0164], ["N", 0.3358, 0.9999, 0.0168], ["N", 0.1664, 0.1677, 0.0154], ["N", 0.3348, 0.4989, 0.0137], ["N", 0.5051, 0.8385, 0.014], ["N", 0.4952, 0.3342, 0.0145], ["N", 0.6679, 0.6672, 0.0146], ["N", 0.8342, 0.0046, 0.0133], ["N", 0.673, 0.1753, 0.0132], ["N", 0.8399, 0.5018, 0.0137], ["N", 0.0049, 0.8344, 0.0135], ["N", 0.0041, 0.3364, 0.012], ["Ga", 0.1675, 0.6667, 0.0581], ["Ga", 0.3338, 0.9994, 0.0586], ["Ga", 0.1681, 0.1689, 0.0586], ["Ga", 0.3341, 0.4998, 0.0567], ["Ga", 0.5002, 0.8338, 0.0571], ["Ga", 0.5005, 0.3349, 0.0573], ["Ga", 0.6659, 0.666, 0.0571], ["Ga", 0.8311, 0.0009, 0.0575], ["Ga", 0.6681, 0.1687, 0.0565], ["Ga", 0.8345, 0.4996, 0.0567], ["Ga", 0.0008, 0.8315, 0.0579], ["Ga", 0.0005, 0.334, 0.056], ["N", 0.0, 0.5, 0.0714], ["N", 0.1667, 0.8333, 0.0714], ["N", 0.0, 0.0, 0.0714], ["N", 0.1667, 0.3333, 0.0714], ["N", 0.3333, 0.6667, 0.0714], ["N", 0.3333, 0.1667, 0.0714], ["N", 0.5, 0.5, 0.0714], ["N", 0.6667, 0.8333, 0.0714], ["N", 0.5, 0.0, 0.0714], ["N", 0.6667, 0.3333, 0.0714], ["N", 0.8333, 0.6667, 0.0714], ["N", 0.8333, 0.1667, 0.0714], ["Ga", 0.0, 0.5, 0.1145], ["Ga", 0.1667, 0.8333, 0.1145], ["Ga", 0.0, 0.0, 0.1145], ["Ga", 0.1667, 0.3333, 0.1145], ["Ga", 0.3333, 0.6667, 0.1145], ["Ga", 0.3333, 0.1667, 0.1145], ["Ga", 0.5, 0.5, 0.1145], ["Ga", 0.6667, 0.8333, 0.1145], ["Ga", 0.5, 0.0, 0.1145], ["Ga", 0.6667, 0.3333, 0.1145], ["Ga", 0.8333, 0.6667, 0.1145], ["Ga", 0.8333, 0.1667, 0.1145], ["N", 0.1667, 0.6667, 0.1287], ["N", 0.3333, 1.0, 0.1287], ["N", 0.1667, 0.1667, 0.1287], ["N", 0.3333, 0.5, 0.1287], ["N", 0.5, 0.8333, 0.1287], ["N", 0.5, 0.3333, 0.1287], ["N", 0.6667, 0.6667, 0.1287], ["N", 0.8333, 1.0, 0.1287], ["N", 0.6667, 0.1667, 0.1287], ["N", 0.8333, 0.5, 0.1287], ["N", 0.0, 0.8333, 0.1287], ["N", 1.0, 0.3333, 0.1287], ["Ga", 0.1667, 0.6667, 0.1718], ["Ga", 0.3333, 1.0, 0.1718], ["Ga", 0.1667, 0.1667, 0.1718], ["Ga", 0.3333, 0.5, 0.1718], ["Ga", 0.5, 0.8333, 0.1718], ["Ga", 0.5, 0.3333, 0.1718], ["Ga", 0.6667, 0.6667, 0.1718], ["Ga", 0.8333, 1.0, 0.1718], ["Ga", 0.6667, 0.1667, 0.1718], ["Ga", 0.8333, 0.5, 0.1718], ["Ga", 0.0, 0.8333, 0.1718], ["Ga", 1.0, 0.3333, 0.1718], ["N", 0.0, 0.5, 0.1859], ["N", 0.1667, 0.8333, 0.1859], ["N", 0.0, 0.0, 0.1859], ["N", 0.1667, 0.3333, 0.1859], ["N", 0.3333, 0.6667, 0.1859], ["N", 0.3333, 0.1667, 0.1859], ["N", 0.5, 0.5, 0.1859], ["N", 0.6667, 0.8333, 0.1859], ["N", 0.5, 0.0, 0.1859], ["N", 0.6667, 0.3333, 0.1859], ["N", 0.8333, 0.6667, 0.1859], ["N", 0.8333, 0.1667, 0.1859], ["Ga", 0.0, 0.5, 0.2291], ["Ga", 0.1667, 0.8333, 0.2291], ["Ga", 0.0, 0.0, 0.2291], ["Ga", 0.1667, 0.3333, 0.2291], ["Ga", 0.3333, 0.6667, 0.2291], ["Ga", 0.3333, 0.1667, 0.2291], ["Ga", 0.5, 0.5, 0.2291], ["Ga", 0.6667, 0.8333, 0.2291], ["Ga", 0.5, 0.0, 0.2291], ["Ga", 0.6667, 0.3333, 0.2291], ["Ga", 0.8333, 0.6667, 0.2291], ["Ga", 0.8333, 0.1667, 0.2291], ["N", 0.1667, 0.6667, 0.2432], ["N", 0.3333, 1.0, 0.2432], ["N", 0.1667, 0.1667, 0.2432], ["N", 0.3333, 0.5, 0.2432], ["N", 0.5, 0.8333, 0.2432], ["N", 0.5, 0.3333, 0.2432], ["N", 0.6667, 0.6667, 0.2432], ["N", 0.8333, 1.0, 0.2432], ["N", 0.6667, 0.1667, 0.2432], ["N", 0.8333, 0.5, 0.2432], ["N", 0.0, 0.8333, 0.2432], ["N", 1.0, 0.3333, 0.2432], ["H", 0.3333, 1.0, 0.2657], ["H", 0.1667, 0.1667, 0.2657], ["H", 0.3333, 0.5, 0.2657], ["H", 0.5, 0.8333, 0.2657], ["H", 0.6667, 0.6667, 0.2657], ["H", 0.6667, 0.1667, 0.2657], ["H", 0.8333, 0.5, 0.2657], ["H", 0.0, 0.8333, 0.2657], ["H", 1.0, 0.3333, 0.2657], ["O", 0.2912, 0.1153, 0.9635], ["O", 0.5837, 0.5844, 0.7975], ["Be", 0.5268, 0.0965, 0.7249], ["Be", 0.403, 0.8356, 0.7347], ["Be", 0.6267, 0.8919, 0.7317], ["O", 0.0002, 0.0425, 0.6566], ["O", 0.803, 0.303, 0.7832], ["Be", 0.1018, 0.4233, 0.7384], ["O", 0.8267, 0.5246, 0.8146], ["Be", 0.2721, 0.4046, 0.7277], ["O", 0.7006, 0.9884, 0.9141], ["O", 0.3738, 0.6042, 0.7793], ["O", 0.6423, 0.8011, 0.7605], ["Be", 0.7916, 0.6201, 0.736], ["O", 0.0634, 0.6647, 0.8601], ["Si", 0.7517, 0.3974, 0.9047], ["O", 0.6044, 0.3644, 0.7843], ["O", 0.0345, 0.3912, 0.8552], ["Be", 0.1951, 0.8778, 0.8399], ["O", 0.5514, 0.801, 0.8131], ["Be", 0.443, 0.6327, 0.9441], ["O", 0.496, 0.048, 0.9626], ["Be", 0.9757, 0.7312, 0.8546], ["O", 0.8465, 0.1728, 0.6877], ["Be", 0.0386, 0.3237, 0.889], ["Si", 0.4056, 0.0786, 0.802], ["O", 0.2722, 0.6221, 0.8622], ["O", 0.0586, 0.8843, 0.8449], ["O", 0.1816, 0.294, 0.9589], ["O", 0.8298, 0.6761, 0.9605], ["O", 0.2425, 0.8662, 0.6571], ["O", 0.3264, 0.7993, 0.766], ["Si", 0.9107, 0.1436, 0.7165], ["O", 0.8794, 0.9398, 0.8752], ["O", 0.3853, 0.311, 0.9244], ["O", 0.2722, 0.799, 0.7137], ["O", 0.7866, 0.2854, 0.6456], ["Be", 0.1836, 0.4841, 0.6758], ["O", 0.7998, 0.9889, 0.729], ["Be", 0.2693, 0.4474, 0.7856], ["Si", 0.4152, 0.1726, 0.6751], ["Si", 0.6719, 0.8701, 0.8371], ["O", 0.8884, 0.1859, 0.8935], ["Be", 0.4842, 0.6461, 0.8851], ["O", 0.1199, 0.5714, 0.7504], ["Si", 0.5416, 0.6952, 0.7863], ["Be", 0.7541, 0.7446, 0.9471], ["Si", 0.7764, 0.7699, 0.88], ["O", 0.8436, 0.1761, 0.9564], ["Be", 0.2459, 0.1713, 0.8402], ["O", 0.0767, 0.5754, 0.9623], ["O", 0.3688, 0.1791, 0.8215], ["Si", 0.205, 0.7119, 0.8784], ["Si", 0.5299, 0.4608, 0.6986], ["Be", 0.6177, 0.1065, 0.8485], ["O", 0.2679, 0.9229, 0.8084], ["O", 0.7454, 0.7579, 0.9143], ["O", 0.5525, 0.0875, 0.811], ["O", 0.4079, 0.0592, 0.6987], ["O", 0.0116, 0.6628, 0.7077], ["Be", 0.8745, 0.3524, 0.8535], ["O", 0.6299, 0.742, 0.8629], ["O", 0.8286, 0.4099, 0.6959], ["Si", 0.4923, 0.7015, 0.6787], ["O", 0.2321, 0.8514, 0.9613], ["O", 0.0925, 0.1295, 0.8347], ["Be", 0.133, 0.3381, 0.9306], ["O", 0.1624, 0.5961, 0.8082], ["O", 0.6469, 0.4058, 0.9636], ["Be", 0.748, 0.4976, 0.847], ["O", 0.1607, 0.3273, 0.6589], ["Si", 0.7788, 0.4398, 0.7843], ["Be", 0.909, 0.2537, 0.7734], ["Be", 0.7076, 0.2016, 0.8076], ["O", 0.0541, 0.4059, 0.9191], ["Be", 0.5388, 0.4219, 0.9384], ["Be", 0.7307, 0.4029, 0.7228], ["Be", 0.2373, 0.8577, 0.7772], ["O", 0.4024, 0.3993, 0.7207], ["O", 0.5123, 0.1386, 0.8653], ["O", 0.4678, 0.1404, 0.6438], ["Be", 0.8117, 0.8768, 0.7508], ["O", 0.7037, 0.2395, 0.9162], ["O", 0.0653, 0.1597, 0.7077], ["Be", 0.0761, 0.2433, 0.8186], ["Si", 0.3474, 0.0093, 0.9483], ["Be", 0.9881, 0.8541, 0.7577], ["Be", 0.2214, 0.701, 0.9482], ["Be", 0.2753, 0.2331, 0.9479], ["Be", 0.8182, 0.2838, 0.6783], ["O", 0.5456, 0.9759, 0.7339], ["Be", 0.7752, 0.5291, 0.9452], ["O", 0.5266, 0.3363, 0.6783], ["O", 0.5262, 0.5702, 0.6744], ["O", 0.3334, 0.6293, 0.662], ["O", 0.2631, 0.1606, 0.6701], ["O", 0.8803, 0.5031, 0.9263], ["Be", 0.25, 0.6461, 0.7784], ["O", 0.7656, 0.2282, 0.8377], ["Si", 0.1723, 0.5125, 0.8358], ["O", 0.1649, 0.2884, 0.9], ["O", 0.3463, 0.0212, 0.9141], ["O", 0.4159, 0.4928, 0.8819], ["O", 0.4951, 0.7153, 0.915], ["Si", 0.7851, 0.1545, 0.9232], ["O", 0.6089, 0.8265, 0.6588], ["O", 0.9516, 0.182, 0.7967], ["Be", 0.2975, 0.898, 0.6875], ["O", 0.6677, 0.9892, 0.8571], ["O", 0.1974, 0.375, 0.7579], ["Si", 0.9423, 0.5588, 0.6802], ["O", 0.6833, 0.8239, 0.96], ["O", 0.827, 0.924, 0.8227], ["O", 0.9537, 0.958, 0.7721], ["O", 0.4984, 0.5318, 0.957], ["Si", 0.1291, 0.7052, 0.7333], ["O", 0.1816, 0.6827, 0.9134], ["O", 0.8044, 0.4236, 0.8709], ["O", 0.8762, 0.6239, 0.6581], ["O", 0.8257, 0.5129, 0.7522], ["Be", 0.5275, 0.2539, 0.7595], ["O", 0.1871, 0.4544, 0.7083], ["Si", 0.1198, 0.1724, 0.6741], ["Be", 0.7916, 0.0273, 0.8826], ["O", 0.3313, 0.2308, 0.8688], ["O", 0.8212, 0.6683, 0.8639], ["Be", 0.0311, 0.5253, 0.9297], ["O", 0.6518, 0.4614, 0.9129], ["O", 0.2943, 0.8768, 0.8667], ["O", 0.0486, 0.5168, 0.662], ["O", 0.2116, 0.399, 0.8187], ["Si", 0.3286, 0.3377, 0.8926], ["Be", 0.3938, 0.0213, 0.8831], ["Be", 0.478, 0.2543, 0.8517], ["O", 0.5869, 0.4083, 0.8416], ["O", 0.4036, 0.1091, 0.7673], ["O", 0.1066, 0.8115, 0.7567], ["O", 0.3438, 0.6716, 0.9607], ["Be", 0.9794, 0.9737, 0.8451], ["O", 0.4971, 0.7537, 0.7119], ["O", 0.946, 0.2701, 0.7404], ["Be", 0.5805, 0.4557, 0.8099], ["Be", 0.6388, 0.8379, 0.9262], ["Be", 0.9191, 0.0258, 0.7966], ["O", 0.8569, 0.771, 0.739], ["O", 0.6784, 0.5198, 0.7147], ["O", 0.6084, 0.2559, 0.7319]]}, "structure_after_r2scan": {"lattice_angstrom": [[9.567, 5.524, 0.0], [-9.567, 5.524, 0.0], [0.0, 0.0, 45.349]], "sites_fractional": [["Ga", 0.997, 0.4916, 0.6201], ["Ga", 0.1672, 0.8304, 0.6215], ["Ga", 0.9969, 0.9987, 0.6176], ["Ga", 0.1676, 0.3294, 0.6171], ["Ga", 0.3293, 0.6639, 0.6204], ["Ga", 0.3358, 0.1603, 0.6153], ["Ga", 0.5044, 0.5036, 0.6201], ["Ga", 0.6622, 0.835, 0.6186], ["Ga", 0.4867, 0.0014, 0.6154], ["Ga", 0.67, 0.3166, 0.6193], ["Ga", 0.8385, 0.6573, 0.6203], ["Ga", 0.825, 0.1723, 0.6176], ["N", 0.1632, 0.6614, 0.6058], ["N", 0.3188, 0.9904, 0.6011], ["N", 0.1697, 0.1651, 0.6036], ["N", 0.337, 0.4996, 0.6055], ["N", 0.4907, 0.8319, 0.6049], ["N", 0.505, 0.3368, 0.6068], ["N", 0.6719, 0.6674, 0.6067], ["N", 0.8286, 0.0022, 0.6053], ["N", 0.6555, 0.153, 0.6003], ["N", 0.8317, 0.4914, 0.604], ["N", 0.9987, 0.83, 0.6063], ["N", 0.0021, 0.3305, 0.6042], ["Ga", 0.1663, 0.6665, 0.5626], ["Ga", 0.3312, 0.998, 0.5597], ["Ga", 0.1669, 0.1665, 0.5609], ["Ga", 0.3343, 0.5006, 0.5619], ["Ga", 0.4981, 0.8333, 0.5617], ["Ga", 0.502, 0.3349, 0.5621], ["Ga", 0.6683, 0.6667, 0.5624], ["Ga", 0.8322, 0.0008, 0.5619], ["Ga", 0.6657, 0.1655, 0.5594], ["Ga", 0.8336, 0.499, 0.5617], ["Ga", 0.0008, 0.8325, 0.5626], ["Ga", 0.0001, 0.3338, 0.5614], ["N", 0.0, 0.5, 0.5473], ["N", 0.1667, 0.8333, 0.5473], ["N", 0.0, 0.0, 0.5473], ["N", 0.1667, 0.3333, 0.5473], ["N", 0.3333, 0.6667, 0.5473], ["N", 0.3333, 0.1667, 0.5473], ["N", 0.5, 0.5, 0.5473], ["N", 0.6667, 0.8333, 0.5473], ["N", 0.5, 0.0, 0.5473], ["N", 0.6667, 0.3333, 0.5473], ["N", 0.8333, 0.6667, 0.5473], ["N", 0.8333, 0.1667, 0.5473], ["Ga", 0.0, 0.5, 0.5042], ["Ga", 0.1667, 0.8333, 0.5042], ["Ga", 0.0, 0.0, 0.5042], ["Ga", 0.1667, 0.3333, 0.5042], ["Ga", 0.3333, 0.6667, 0.5042], ["Ga", 0.3333, 0.1667, 0.5042], ["Ga", 0.5, 0.5, 0.5042], ["Ga", 0.6667, 0.8333, 0.5042], ["Ga", 0.5, 0.0, 0.5042], ["Ga", 0.6667, 0.3333, 0.5042], ["Ga", 0.8333, 0.6667, 0.5042], ["Ga", 0.8333, 0.1667, 0.5042], ["N", 0.1667, 0.6667, 0.4901], ["N", 0.3333, 1.0, 0.4901], ["N", 0.1667, 0.1667, 0.4901], ["N", 0.3333, 0.5, 0.4901], ["N", 0.5, 0.8333, 0.4901], ["N", 0.5, 0.3333, 0.4901], ["N", 0.6667, 0.6667, 0.4901], ["N", 0.8333, 1.0, 0.4901], ["N", 0.6667, 0.1667, 0.4901], ["N", 0.8333, 0.5, 0.4901], ["N", 0.0, 0.8333, 0.4901], ["N", 1.0, 0.3333, 0.4901], ["Ga", 0.1667, 0.6667, 0.4469], ["Ga", 0.3333, 1.0, 0.4469], ["Ga", 0.1667, 0.1667, 0.4469], ["Ga", 0.3333, 0.5, 0.4469], ["Ga", 0.5, 0.8333, 0.4469], ["Ga", 0.5, 0.3333, 0.4469], ["Ga", 0.6667, 0.6667, 0.4469], ["Ga", 0.8333, 1.0, 0.4469], ["Ga", 0.6667, 0.1667, 0.4469], ["Ga", 0.8333, 0.5, 0.4469], ["Ga", 0.0, 0.8333, 0.4469], ["Ga", 1.0, 0.3333, 0.4469], ["N", 0.0, 0.5, 0.4328], ["N", 0.1667, 0.8333, 0.4328], ["N", 0.0, 0.0, 0.4328], ["N", 0.1667, 0.3333, 0.4328], ["N", 0.3333, 0.6667, 0.4328], ["N", 0.3333, 0.1667, 0.4328], ["N", 0.5, 0.5, 0.4328], ["N", 0.6667, 0.8333, 0.4328], ["N", 0.5, 0.0, 0.4328], ["N", 0.6667, 0.3333, 0.4328], ["N", 0.8333, 0.6667, 0.4328], ["N", 0.8333, 0.1667, 0.4328], ["Ga", 0.0, 0.5, 0.3896], ["Ga", 0.1667, 0.8333, 0.3896], ["Ga", 0.0, 0.0, 0.3896], ["Ga", 0.1667, 0.3333, 0.3896], ["Ga", 0.3333, 0.6667, 0.3896], ["Ga", 0.3333, 0.1667, 0.3896], ["Ga", 0.5, 0.5, 0.3896], ["Ga", 0.6667, 0.8333, 0.3896], ["Ga", 0.5, 0.0, 0.3896], ["Ga", 0.6667, 0.3333, 0.3896], ["Ga", 0.8333, 0.6667, 0.3896], ["Ga", 0.8333, 0.1667, 0.3896], ["N", 0.1667, 0.6667, 0.3755], ["N", 0.3333, 1.0, 0.3755], ["N", 0.1667, 0.1667, 0.3755], ["N", 0.3333, 0.5, 0.3755], ["N", 0.5, 0.8333, 0.3755], ["N", 0.5, 0.3333, 0.3755], ["N", 0.6667, 0.6667, 0.3755], ["N", 0.8333, 1.0, 0.3755], ["N", 0.6667, 0.1667, 0.3755], ["N", 0.8333, 0.5, 0.3755], ["N", 0.0, 0.8333, 0.3755], ["N", 1.0, 0.3333, 0.3755], ["H", 0.3333, 1.0, 0.353], ["H", 0.1667, 0.1667, 0.353], ["H", 0.3333, 0.5, 0.353], ["H", 0.5, 0.8333, 0.353], ["H", 0.6667, 0.6667, 0.353], ["H", 0.6667, 0.1667, 0.353], ["H", 0.8333, 0.5, 0.353], ["H", 0.0, 0.8333, 0.353], ["H", 1.0, 0.3333, 0.353], ["Ga", 0.0114, 0.5114, 0.9989], ["Ga", 0.1752, 0.8349, 0.001], ["Ga", 0.0008, 0.0021, 0.0071], ["Ga", 0.1694, 0.335, 0.9988], ["Ga", 0.336, 0.6692, 0.0009], ["Ga", 0.3321, 0.1629, 0.0041], ["Ga", 0.5029, 0.5048, 0.9974], ["Ga", 0.6672, 0.8347, 0.9998], ["Ga", 0.5039, 0.0072, 0.0009], ["Ga", 0.6638, 0.3405, 0.9987], ["Ga", 0.833, 0.6662, 0.0006], ["Ga", 0.8353, 0.1743, 0.9966], ["N", 0.1738, 0.6726, 0.0163], ["N", 0.3355, 0.0007, 0.0168], ["N", 0.1664, 0.169, 0.0155], ["N", 0.3345, 0.5001, 0.0137], ["N", 0.5048, 0.8396, 0.014], ["N", 0.4949, 0.3352, 0.0144], ["N", 0.6675, 0.6683, 0.0146], ["N", 0.8345, 0.0059, 0.0133], ["N", 0.6726, 0.1762, 0.0131], ["N", 0.8391, 0.5027, 0.0136], ["N", 0.0045, 0.8353, 0.0134], ["N", 0.0036, 0.3372, 0.0121], ["Ga", 0.1675, 0.6669, 0.058], ["Ga", 0.3338, 0.9994, 0.0585], ["Ga", 0.168, 0.169, 0.0585], ["Ga", 0.334, 0.4999, 0.0566], ["Ga", 0.5001, 0.8341, 0.057], ["Ga", 0.5004, 0.335, 0.0571], ["Ga", 0.6658, 0.666, 0.057], ["Ga", 0.8312, 0.001, 0.0573], ["Ga", 0.668, 0.1688, 0.0564], ["Ga", 0.8344, 0.4997, 0.0565], ["Ga", 0.0007, 0.8316, 0.0577], ["Ga", 0.0004, 0.3341, 0.0559], ["N", 0.0, 0.5, 0.0714], ["N", 0.1667, 0.8333, 0.0714], ["N", 0.0, 0.0, 0.0714], ["N", 0.1667, 0.3333, 0.0714], ["N", 0.3333, 0.6667, 0.0714], ["N", 0.3333, 0.1667, 0.0714], ["N", 0.5, 0.5, 0.0714], ["N", 0.6667, 0.8333, 0.0714], ["N", 0.5, 0.0, 0.0714], ["N", 0.6667, 0.3333, 0.0714], ["N", 0.8333, 0.6667, 0.0714], ["N", 0.8333, 0.1667, 0.0714], ["Ga", 0.0, 0.5, 0.1145], ["Ga", 0.1667, 0.8333, 0.1145], ["Ga", 0.0, 0.0, 0.1145], ["Ga", 0.1667, 0.3333, 0.1145], ["Ga", 0.3333, 0.6667, 0.1145], ["Ga", 0.3333, 0.1667, 0.1145], ["Ga", 0.5, 0.5, 0.1145], ["Ga", 0.6667, 0.8333, 0.1145], ["Ga", 0.5, 0.0, 0.1145], ["Ga", 0.6667, 0.3333, 0.1145], ["Ga", 0.8333, 0.6667, 0.1145], ["Ga", 0.8333, 0.1667, 0.1145], ["N", 0.1667, 0.6667, 0.1287], ["N", 0.3333, 1.0, 0.1287], ["N", 0.1667, 0.1667, 0.1287], ["N", 0.3333, 0.5, 0.1287], ["N", 0.5, 0.8333, 0.1287], ["N", 0.5, 0.3333, 0.1287], ["N", 0.6667, 0.6667, 0.1287], ["N", 0.8333, 1.0, 0.1287], ["N", 0.6667, 0.1667, 0.1287], ["N", 0.8333, 0.5, 0.1287], ["N", 0.0, 0.8333, 0.1287], ["N", 1.0, 0.3333, 0.1287], ["Ga", 0.1667, 0.6667, 0.1718], ["Ga", 0.3333, 1.0, 0.1718], ["Ga", 0.1667, 0.1667, 0.1718], ["Ga", 0.3333, 0.5, 0.1718], ["Ga", 0.5, 0.8333, 0.1718], ["Ga", 0.5, 0.3333, 0.1718], ["Ga", 0.6667, 0.6667, 0.1718], ["Ga", 0.8333, 1.0, 0.1718], ["Ga", 0.6667, 0.1667, 0.1718], ["Ga", 0.8333, 0.5, 0.1718], ["Ga", 0.0, 0.8333, 0.1718], ["Ga", 1.0, 0.3333, 0.1718], ["N", 0.0, 0.5, 0.1859], ["N", 0.1667, 0.8333, 0.1859], ["N", 0.0, 0.0, 0.1859], ["N", 0.1667, 0.3333, 0.1859], ["N", 0.3333, 0.6667, 0.1859], ["N", 0.3333, 0.1667, 0.1859], ["N", 0.5, 0.5, 0.1859], ["N", 0.6667, 0.8333, 0.1859], ["N", 0.5, 0.0, 0.1859], ["N", 0.6667, 0.3333, 0.1859], ["N", 0.8333, 0.6667, 0.1859], ["N", 0.8333, 0.1667, 0.1859], ["Ga", 0.0, 0.5, 0.2291], ["Ga", 0.1667, 0.8333, 0.2291], ["Ga", 0.0, 0.0, 0.2291], ["Ga", 0.1667, 0.3333, 0.2291], ["Ga", 0.3333, 0.6667, 0.2291], ["Ga", 0.3333, 0.1667, 0.2291], ["Ga", 0.5, 0.5, 0.2291], ["Ga", 0.6667, 0.8333, 0.2291], ["Ga", 0.5, 0.0, 0.2291], ["Ga", 0.6667, 0.3333, 0.2291], ["Ga", 0.8333, 0.6667, 0.2291], ["Ga", 0.8333, 0.1667, 0.2291], ["N", 0.1667, 0.6667, 0.2432], ["N", 0.3333, 1.0, 0.2432], ["N", 0.1667, 0.1667, 0.2432], ["N", 0.3333, 0.5, 0.2432], ["N", 0.5, 0.8333, 0.2432], ["N", 0.5, 0.3333, 0.2432], ["N", 0.6667, 0.6667, 0.2432], ["N", 0.8333, 1.0, 0.2432], ["N", 0.6667, 0.1667, 0.2432], ["N", 0.8333, 0.5, 0.2432], ["N", 0.0, 0.8333, 0.2432], ["N", 1.0, 0.3333, 0.2432], ["H", 0.3333, 1.0, 0.2657], ["H", 0.1667, 0.1667, 0.2657], ["H", 0.3333, 0.5, 0.2657], ["H", 0.5, 0.8333, 0.2657], ["H", 0.6667, 0.6667, 0.2657], ["H", 0.6667, 0.1667, 0.2657], ["H", 0.8333, 0.5, 0.2657], ["H", 0.0, 0.8333, 0.2657], ["H", 1.0, 0.3333, 0.2657], ["O", 0.2876, 0.1153, 0.9637], ["O", 0.5749, 0.5758, 0.797], ["Be", 0.5245, 0.0873, 0.7236], ["Be", 0.3853, 0.8522, 0.7409], ["Be", 0.615, 0.8711, 0.7302], ["O", 0.0018, 0.0373, 0.6561], ["O", 0.7953, 0.293, 0.7824], ["Be", 0.1015, 0.4167, 0.7384], ["O", 0.8239, 0.5186, 0.8134], ["Be", 0.2707, 0.4009, 0.7262], ["O", 0.6951, 0.99, 0.9143], ["O", 0.3686, 0.6008, 0.779], ["O", 0.6368, 0.7965, 0.7609], ["Be", 0.7809, 0.6103, 0.7353], ["O", 0.0747, 0.6813, 0.859], ["Si", 0.7504, 0.4003, 0.9041], ["O", 0.5981, 0.3565, 0.7836], ["O", 0.0306, 0.3904, 0.8554], ["Be", 0.1896, 0.869, 0.8435], ["O", 0.5445, 0.794, 0.8134], ["Be", 0.4401, 0.6331, 0.9441], ["O", 0.4931, 0.0485, 0.9626], ["Be", 0.9772, 0.7397, 0.8574], ["O", 0.8464, 0.1666, 0.6871], ["Be", 0.0356, 0.323, 0.8889], ["Si", 0.3967, 0.0684, 0.8028], ["O", 0.2687, 0.6169, 0.8621], ["O", 0.0624, 0.8939, 0.8492], ["O", 0.1787, 0.2937, 0.9588], ["O", 0.8273, 0.6772, 0.9604], ["O", 0.229, 0.8567, 0.659], ["O", 0.3166, 0.7978, 0.7705], ["Si", 0.9092, 0.1351, 0.7159], ["O", 0.8748, 0.9424, 0.876], ["O", 0.3833, 0.3108, 0.9246], ["O", 0.2629, 0.7981, 0.7173], ["O", 0.7887, 0.2829, 0.6453], ["Be", 0.1819, 0.4813, 0.6757], ["O", 0.796, 0.9808, 0.7282], ["Be", 0.269, 0.4426, 0.7848], ["Si", 0.4149, 0.1605, 0.6742], ["Si", 0.6655, 0.867, 0.8372], ["O", 0.8844, 0.1863, 0.8932], ["Be", 0.4853, 0.646, 0.8857], ["O", 0.1159, 0.5626, 0.7512], ["Si", 0.5362, 0.6901, 0.7865], ["Be", 0.7523, 0.7468, 0.9471], ["Si", 0.7745, 0.7718, 0.8803], ["O", 0.8419, 0.1776, 0.9563], ["Be", 0.2433, 0.1676, 0.8404], ["O", 0.0734, 0.5755, 0.9622], ["O", 0.3658, 0.1755, 0.8215], ["Si", 0.2103, 0.7126, 0.8787], ["Si", 0.5272, 0.45, 0.6952], ["Be", 0.6126, 0.1038, 0.8486], ["O", 0.2558, 0.917, 0.8112], ["O", 0.7423, 0.7583, 0.9144], ["O", 0.5454, 0.0794, 0.8117], ["O", 0.3995, 0.0503, 0.6993], ["O", 0.0062, 0.6545, 0.7081], ["Be", 0.87, 0.3477, 0.8536], ["O", 0.6271, 0.7408, 0.8633], ["O", 0.8257, 0.4031, 0.6957], ["Si", 0.4977, 0.6916, 0.6761], ["O", 0.2293, 0.8518, 0.9612], ["O", 0.0907, 0.13, 0.835], ["Be", 0.1296, 0.3372, 0.9304], ["O", 0.1547, 0.5919, 0.8086], ["O", 0.6459, 0.4069, 0.9633], ["Be", 0.7462, 0.4929, 0.8455], ["O", 0.1612, 0.323, 0.6586], ["Si", 0.7721, 0.4308, 0.7835], ["Be", 0.9028, 0.2449, 0.7727], ["Be", 0.7017, 0.1933, 0.8075], ["O", 0.0503, 0.4048, 0.9191], ["Be", 0.5371, 0.4233, 0.9381], ["Be", 0.7249, 0.3931, 0.7223], ["Be", 0.2107, 0.8333, 0.7826], ["O", 0.394, 0.3908, 0.7154], ["O", 0.513, 0.1412, 0.866], ["O", 0.475, 0.126, 0.6447], ["Be", 0.8046, 0.8697, 0.7507], ["O", 0.7035, 0.2434, 0.916], ["O", 0.0653, 0.153, 0.7069], ["Be", 0.0727, 0.2385, 0.8176], ["Si", 0.3444, 0.0104, 0.9483], ["Be", 0.9736, 0.8384, 0.7591], ["Be", 0.2186, 0.7009, 0.9483], ["Be", 0.2723, 0.2329, 0.9478], ["Be", 0.8179, 0.2782, 0.678], ["O", 0.5347, 0.9598, 0.7327], ["Be", 0.7734, 0.5309, 0.9449], ["O", 0.5294, 0.3241, 0.6769], ["O", 0.5231, 0.5512, 0.6675], ["O", 0.3358, 0.6259, 0.6615], ["O", 0.2668, 0.1568, 0.6668], ["O", 0.8794, 0.5072, 0.9255], ["Be", 0.2452, 0.64, 0.7794], ["O", 0.7613, 0.2252, 0.8375], ["Si", 0.1677, 0.5079, 0.8356], ["O", 0.1634, 0.2892, 0.8998], ["O", 0.3435, 0.0256, 0.9144], ["O", 0.416, 0.4928, 0.8822], ["O", 0.4926, 0.7167, 0.9152], ["Si", 0.7826, 0.1562, 0.9231], ["O", 0.6126, 0.8184, 0.6568], ["O", 0.947, 0.1754, 0.7962], ["Be", 0.2859, 0.8887, 0.6893], ["O", 0.6607, 0.9859, 0.8572], ["O", 0.2008, 0.3693, 0.7569], ["Si", 0.9398, 0.5524, 0.6801], ["O", 0.6823, 0.8264, 0.96], ["O", 0.8202, 0.9208, 0.8231], ["O", 0.944, 0.9465, 0.7728], ["O", 0.4958, 0.5326, 0.9569], ["Si", 0.1155, 0.6931, 0.7349], ["O", 0.1791, 0.6803, 0.9134], ["O", 0.805, 0.4257, 0.8704], ["O", 0.875, 0.618, 0.6579], ["O", 0.8165, 0.5028, 0.7512], ["Be", 0.5229, 0.2398, 0.7597], ["O", 0.183, 0.4509, 0.708], ["Si", 0.1212, 0.1681, 0.6734], ["Be", 0.7858, 0.0273, 0.8825], ["O", 0.3297, 0.231, 0.8688], ["O", 0.8219, 0.6716, 0.8644], ["Be", 0.0283, 0.525, 0.9296], ["O", 0.6501, 0.4633, 0.9126], ["O", 0.3055, 0.8775, 0.8682], ["O", 0.0483, 0.5128, 0.662], ["O", 0.2063, 0.3957, 0.8179], ["Si", 0.3271, 0.3375, 0.8927], ["Be", 0.3973, 0.0236, 0.8841], ["Be", 0.4763, 0.2529, 0.8516], ["O", 0.5853, 0.4057, 0.841], ["O", 0.3988, 0.0973, 0.7679], ["O", 0.0872, 0.7896, 0.7599], ["O", 0.3412, 0.6721, 0.9608], ["Be", 0.9817, 0.979, 0.8473], ["O", 0.5183, 0.7327, 0.7096], ["O", 0.9449, 0.2622, 0.7399], ["Be", 0.5728, 0.4478, 0.8091], ["Be", 0.6353, 0.8403, 0.9265], ["Be", 0.9108, 0.0176, 0.7969], ["O", 0.8473, 0.761, 0.739], ["O", 0.6716, 0.5126, 0.713], ["O", 0.6043, 0.2448, 0.7316]]}, "definitions": "The barrier for holes is the channel's valence edge less the insulator's, and that for electrons is the insulator's conduction edge less the channel's. By our own rule, the glass's valence edge passes over one filled level for every 20 anions, which in oxides usually puts it 0.2 to 0.7 eV under the highest, and with nitrogen can put it further. Its conduction edge passes over up to as many empty levels that are spread over fewer than ten atoms.", "run_times": ["r²SCAN and HSE06 on the channel's crystal (4 atoms): 11 s on 16 vCPUs (Intel Xeon).", "melt, quench and vibrations of the glass with PET-MAD, 6 runs (138 atoms): 3,272 to 3,628 s each on 4 vCPUs (AMD EPYC).", "r²SCAN relaxation of the glass in the DFT code, 6 runs (138 atoms): 117 to 315 s each on 16 vCPUs (AMD EPYC).", "levels of the glass in the DFT code, once with HSE06 and twice with dielectric-dependent PBE0, 6 runs (138 atoms): 166 to 280 s each on 16 vCPUs (AMD EPYC, Intel Xeon).", "melt and quench of the insulator on the channel with PET-MAD, 10 runs (315 atoms): 1,705 to 2,707 s each on 16 vCPUs (AMD EPYC).", "r²SCAN relaxation of the stack in the DFT code, 10 runs (405 atoms): 248 to 1,138 s each on 16 vCPUs (AMD EPYC, Intel Xeon)."]}